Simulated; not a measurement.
{"formula": "Sn3(AsO4)F3", "space_group": "R3", "property": "band gap", "method": {"name": "HSE06, without phonons or spin–orbit coupling, but for the values that name the coupling", "program": "dft", "known_error": "In our tests on crystals other than halides to which it gave 4 to 6 eV, HSE06 missed 14 measured band gaps by 0.4 eV on average, nearly always too narrow, and 28 edges of absorption by as much, either way."}, "notes": ["HSE06's band edges were sought on its k-mesh, at points where the ground state's bands lie at or near their edges, and where its own levels pointed to a narrower gap. So a place that symmetry doesn't fix is usually taken from those bands, and is only rough.", "The change that spin–orbit coupling makes to the gap is from HSE06 made self-consistent with it.", "Coordinates of k are in the reciprocal axes of the conventional cell."], "values": {"band_gap_eV": 4.65, "gap_type": "indirect", "valence_top_at": "near k = (0, 0.67, 0.48)", "conduction_bottom_at": "near k = (0.39, 0.51, 0.39)", "least_direct_gap_eV": 4.69, "least_direct_gap_at": "near k = (0.35, 0.55, 0.44)", "band_gap_with_spin_orbit_eV": 4.6, "least_direct_gap_with_spin_orbit_eV": 4.63}, "structure": {"cell": {"a": 12.159, "c": 4.744}, "sites": [["Sn", "9b", 0.0938, 0.5454, 0], ["As", "3a", 0, 0, 0.8371], ["O", "3a", 0, 0, 0.4778], ["O", "9b", 0.0544, 0.1515, 0.9385], ["F", "9b", 0.1295, 0.3977, 0.0729]], "relaxed_in": "r²SCAN", "starting_structure": "a calculated one from the Alexandria database"}, "ground_state": {"method": "r²SCAN", "program": "dft", "energy_above_hull_meV_per_atom": 163, "band_gap_eV": 4.04, "band_gap_with_spin_orbit_eV": 3.98, "magnetic_order": "none"}, "notes_on_the_results": {"notes": ["At their nearest, the two edges' k-points lie 0.19 Å⁻¹ apart."]}, "run_times": {"this_property": ["HSE06 single point with band energies, 2 runs (11 atoms): 16 s (20 k-points, bands at 3 k-points) and 25 s (32 k-points, bands at 4 k-points) on 16 vCPUs (AMD EPYC).", "HSE06+SOC single point with band energies (11 atoms, 20 k-points, bands at 3 k-points): 2.3 min on 16 vCPUs (AMD EPYC).", "Together these used 47 vCPU-minutes."]}}